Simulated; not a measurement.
{"formula": "InZr3N2", "space_group": "P6_3/mmc", "property": "electron–phonon coupling and superconductivity", "method": {"name": "Harmonic phonons and their coupling to the electrons by linear response in r²SCAN, without spin–orbit coupling, and then the isotropic Eliashberg equations, with an assumed μ* of 0.13, the conventional value (arXiv:cond-mat/9604124), which we take at the phonons' root mean square energy", "program": "dft", "known_error": "In our tests on 39 superconductors it gave 0.3 to 5.5 times the measured transition temperature, and typically 1.3 times, on 20 its λ was typically 1.5 times the value inferred from experiment, and a few metals that hardly superconduct, or don't, got transitions of up to 12 K."}, "notes": ["The mesh of phonons stands for a supercell 13 Å wide. The electrons' smearing of 0.4 eV, with which the phonons were calculated, can hide a weak charge-density wave. For the sums over the Fermi surface, the phonons and their coupling were interpolated onto a much denser mesh.", "Our own script gets the gap at 0 K, which is Δ and not 2Δ, from the isotropic transition by Mitrović's fit, the coherence length from that gap, and the penetration depth from λ and the plasma energy, as means over directions for a crystal without defects."], "values": {"electron_phonon_coupling_lambda": 0.69, "lambda_by_the_element_that_moves": {"In": 0.11, "Zr": 0.41, "N": 0.17}, "three_lowest_branches_share_of_lambda_percent": 5, "most_strongly_coupled_share_of_the_zone_that_gives_half_of_lambda_percent": 43, "superconducting_temperature_K": 6.4, "superconducting_temperature_at_other_mu_star_K": {"0.10": 8.8, "0.16": 4.5}, "superconducting_temperature_anisotropic_K": 7.3, "superconducting_temperature_by_mcmillans_formula_K": 7.2, "superconducting_temperature_by_allen_and_dynes_formula_K": 7.4, "superconducting_gap_meV": 1.0, "gap_spread_percent": 63, "london_penetration_depth_nm": 96, "coherence_length_nm": 36, "sommerfeld_coefficient_with_phonon_enhancement_mJ_per_K2_per_mol_of_formula_units": 12, "states_of_both_spins_at_fermi_level_per_eV_per_atom": 0.5, "plasma_energy_eV": 2.7, "root_mean_square_fermi_speed_1e6_m_per_s": 0.29, "coupling_weighted_logarithmic_mean_phonon_energy_meV": 24, "coupling_weighted_root_mean_square_phonon_energy_meV": 32, "lambda_times_mean_square_phonon_energy_meV2": 730, "phonon_energy_below_which_half_of_lambda_lies_meV": 22, "highest_phonon_energy_meV": 63}, "structure": {"cell": {"a": 3.258, "c": 20.374}, "sites": [["In", "2b", 0, 0, 0.25], ["Zr", "2a", 0, 0, 0], ["Zr", "4f", "1/3", "2/3", 0.128], ["N", "4f", "1/3", "2/3", 0.5642]], "relaxed_in": "r²SCAN", "starting_structure": "a calculated one from the Open Quantum Materials Database"}, "ground_state": {"method": "r²SCAN", "program": "dft", "energy_above_hull_meV_per_atom": 26, "magnetic_order": "none"}, "notes_on_the_results": {"notes": ["The anisotropic transition temperature is from equations that let the gap vary over the Fermi surface, and follow the density of states away from the Fermi level. At a quarter of that temperature, the middle 90% of the states at the Fermi level have gaps of 0.64 to 1.32 meV, a spread of 63% of their mean.", "With an eighth of the points on the mesh for the Fermi surface, λ comes out within 1%, and the transition within 0.1 K. The density of states on the mesh for the Fermi surface is 6% above the converged one, so λ is probably about as much too high. The figure that is given for the states at the Fermi level is the converged one, and not the mesh's. There were 2 runs, in which the phonons' mesh, the k-points and the Fermi surface's mesh stood for supercells of the following widths. At 13, 39 and 104 Å, the Fermi surface wasn't well resolved, and λ was 0.69. The run at 13, 39 and 156 Å gave this result. The phonons' own mesh wasn't refined. At q = (0, 0, 0.5) and q = (0.5, 0, 0.5) in the reciprocal axes of the cell that is given, where a distortion would double the primitive cell, the phonons are merely interpolated, so an instability there could be missed."]}, "run_times": {"this_property": ["r²SCAN single point, 2 runs (12 atoms): 10 s (98 k-points) and 15 s (675 k-points) on 4 vCPUs (Intel Xeon 6975P-C).", "r²SCAN relaxation (12 atoms, 288 k-points, 5 steps): 14 s on 4 vCPUs (AMD EPYC 9R45).", "r²SCAN DFPT electron–phonon coupling with its ground state, Boltzmann resistivity and Eliashberg equations, 2 runs (12 atoms, 432 k-points, 16-point q-mesh): 18 min (8,192-point fine k- and q-mesh) and 49 min (27,648-point fine k- and q-mesh) on 60 vCPUs.", "Together these used 67 vCPU-hours."]}}